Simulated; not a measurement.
{"formula": "EuBiW2O9", "space_group": "Pnma", "property": "Bader charges", "method": {"name": "r²SCAN, with Bader's analysis of the density", "program": "our DFT code", "known_error": "In our tests on over 100 crystals, our DFT code's and VASP's mean charges of an element differed by 0.01 e in the median, and by about 0.3 e at most, in perchlorates, where our DFT code's match a calculation with all the electrons."}, "notes": ["Sites are numbered by element in the order of the structure's list, and are given only where an element's atoms differ by 0.05 e or more.", "A Bader charge is not an oxidation state: in a salt it's usually smaller, and in an alloy it also counts how the atoms share the space.", "Our own script averages the atoms' charges, and gives any maximum of the density on a bond between two like atoms of a non-metal or metalloid to those atoms.", "The values leave out spin–orbit coupling.", "The remaining notes are on the crystal's structure and ground state.", "r²SCAN puts Eu's filled 4f levels too high, which narrows the gap of a compound of divalent Eu or closes it, and its volume can be 5% too small. It also binds trivalent Eu too weakly, by about 0.6 eV for each Eu atom beyond its usual error, in our test against measurement.", "Beside the open 4f shell of trivalent Ce, Eu or Yb, the gap in r²SCAN usually opens at the 4f levels, and was 4 to 8 times too narrow in our tests on five oxides.", "r²SCAN can choose the wrong magnetic order, or give one to a crystal that really has none."], "caution": "The crystal's structure or ground state is in some doubt; see the notes after the results.", "values": {"mean_charges_e": {"Eu": 2.23, "Bi": 1.99, "W": 3.07, "O": -1.15}, "charges_of_unlike_sites_e": {"O1": -1.1, "O2": -1.13, "O3": -1.13, "O4": -1.25, "O5": -1.1, "O6": -1.15}, "mean_basin_volumes_Å3": {"Eu": 14.8, "Bi": 20.2, "W": 9.7, "O": 14.3}}, "structure": {"cell": {"a": 32.385, "b": 5.664, "c": 3.994}, "sites": [["Eu", "4c", 0.1671, 0.25, 0.2326], ["Bi", "4c", 0.0274, 0.25, 0.8008], ["W", "4c", 0.2942, 0.25, 0.2965], ["W", "4c", 0.4217, 0.25, 0.7946], ["O", "4c", 0.2404, 0.25, 0.2243], ["O", "4c", 0.298, 0.25, 0.7424], ["O", "4c", 0.4275, 0.25, 0.2406], ["O", "8d", 0.0284, 0.5225, 0.234], ["O", "8d", 0.1117, 0.5036, 0.2334], ["O", "8d", 0.1784, 0.0243, 0.729]], "relaxed_in": "r²SCAN", "starting_structure": "a measured one from the Crystallography Open Database"}, "ground_state": {"method": "r²SCAN", "program": "our DFT code", "energy_above_hull_meV_per_atom": 0, "magnetic_order": "ferromagnetic", "kind_of_order_is_decided_in_this_method": false}, "notes_on_the_results": {"notes": ["The remaining notes are on the crystal's structure and ground state.", "Its Eu has a moment of about 6 μB, which marks it as trivalent, or nearly so. The real trivalent ion has no moment in its ground state, since its orbital moment, which is left out here, cancels its spin. r²SCAN also puts its one empty majority-spin 4f level at or just above the Fermi level, which closes any real gap or makes it far too narrow.", "The magnetic order is undecided, since the lowest states are too close to rank with confidence.", "The ground state's band edges weren't searched for again with spin–orbit coupling, so its gap with that may be too wide."]}, "run_times": {"this_property": ["Our DFT code, r²SCAN single point with Bader charges (52 atoms, 60 k-points, spin-polarised): 3.4 min on 16 vCPUs (AMD EPYC)."]}}